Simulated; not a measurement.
{"formula": "TiAg3", "space_group": "P4/nmm", "property": "Bader charges", "method": {"name": "r²SCAN, with Bader's analysis of the density", "program": "our DFT code", "known_error": "In our tests on over 100 crystals, our DFT code's and VASP's mean charges of an element differed by 0.01 e in the median, and by about 0.3 e at most, in perchlorates, where our DFT code's match a calculation with all the electrons."}, "notes": ["Sites are numbered by element in the order of the structure's list, and are given only where an element's atoms differ by 0.05 e or more.", "A Bader charge is not an oxidation state: in a salt it's usually smaller, and in an alloy it also counts how the atoms share the space.", "Our own script averages the atoms' charges, and gives any maximum of the density on a bond between two like atoms of a non-metal or metalloid to those atoms.", "Electrons between the atoms, as in an electride, count as an atom's unless the density has a maximum there."], "caution": "Some of these results are doubtful; see the notes after them.", "structure": {"origin_choice": 2, "cell": {"a": 2.887, "c": 16.514}, "sites": [["Ti", "2c", 0.25, 0.25, 0.0575], ["Ag", "2c", 0.25, 0.25, 0.3121], ["Ag", "2c", 0.25, 0.25, 0.5626], ["Ag", "2c", 0.25, 0.25, 0.8142]], "relaxed_in": "r²SCAN", "starting_structure": "a calculated one from the Alexandria database"}, "values": {"mean_charges_e": {"Ti": null, "Ag": -0.16}, "charges_of_unlike_sites_e": {"Ag1": -0.02, "Ag2": 0.01, "Ag3": -0.47}, "mean_basin_volumes_Å3": {"Ti": 14.0, "Ag": 18.1}, "electrons_outside_the_atoms_per_formula_unit": null}, "ground_state": {"method": "r²SCAN", "program": "our DFT code", "energy_above_hull_meV_per_atom": 2, "magnetic_order": "none"}, "notes_on_the_results": {"notes": ["The density has maxima away from the nuclei, whose 0.15 electrons per formula unit belong to no atom.", "Some are so faint that a small change of the density could remove them. Ti has +0.63 e with them and about +0.48 without, so its charge is not settled."]}, "run_times": {"this_property": ["Our DFT code, r²SCAN single point with Bader charges (8 atoms, 676 k-points): 29 s on 4 vCPUs (AMD EPYC)."]}}